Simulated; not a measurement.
{"formula": "TlSrGeCl5", "space_group": "C2/c", "property": "relaxed structure and formation energy", "method": {"name": "r²SCAN+rVV10", "program": "our DFT code"}, "notes": ["A learned potential took the relaxation's first steps, and DFT finished it. No distortion of lower symmetry was looked for, except any that an order of spins or orbitals brings, so the crystal may be unstable against one.", "The values with spin–orbit coupling rest on a further run, with no atom moved. All the others leave it out. In our tests on six compounds, our DFT code and VASP differed by 0.01 eV per atom on average in the coupling's effect on the formation energy.", "The hull is built from a list of measured and predicted phases of these elements, in the same method. Most of those were relaxed by a learned potential and then loosely by DFT, which in a few left the potential's cell as it was.", "Without spin–orbit coupling, which lowers free atoms of Tl, Pb, Bi and Po, the cohesive energy is too high.", "A label such as Cl1 counts that element's sites, in the structure's order.", "Our list of phases has no other structure of this formula, so none was compared.", "Without spin–orbit coupling, the gap in r²SCAN+rVV10 of a halide of Tl or Pb is typically about 10% too narrow.", "With spin–orbit coupling a gap in r²SCAN+rVV10 is usually too narrow, so it needn't be nearer the real one than the gap without."], "structure": {"cell": {"a": 10.179, "b": 11.256, "c": 9.455, "beta": 112.54}, "sites": [["Tl", "4e", 0, 0.0774, 0.25], ["Sr", "4c", 0.25, 0.25, 0], ["Ge", "4e", 0, 0.4919, 0.25], ["Cl", "4e", 0, 0.8108, 0.25], ["Cl", "8f", 0.016, 0.3463, 0.0776], ["Cl", "8f", 0.2184, 0.0102, 0.0946]], "relaxed_in": "r²SCAN+rVV10", "before_relaxation": {"source": "a calculated one from the Alexandria database", "space_group": "C2/c", "cell": {"a": 10.235, "b": 11.598, "c": 10.133, "beta": 113.21}, "sites": [["Tl", "4e", 0, 0.0625, 0.25], ["Sr", "4c", 0.25, 0.25, 0], ["Ge", "4e", 0, 0.4809, 0.25], ["Cl", "4e", 0, 0.7972, 0.25], ["Cl", "8f", 0.026, 0.3386, 0.0917], ["Cl", "8f", 0.2188, 0.0165, 0.0884]]}}, "values": {"formation_energy_eV_per_atom": -1.685, "energy_above_hull_meV_per_atom": 103, "cohesive_energy_eV_per_atom": 3.55, "band_gap_eV": 3.76, "gap_is_direct": false, "least_direct_gap_eV": 3.82, "density_g_per_cm3": 3.6, "volume_Å3_per_atom": 31.27, "magnetic_order": "none", "formation_energy_with_spin_orbit_eV_per_atom": -1.661, "band_gap_with_spin_orbit_eV": 3.62, "least_direct_gap_with_spin_orbit_eV": 3.68, "dimensions_of_bonding": 3, "is_polar": false, "nearest_neighbours_Å": {"Ge–Cl": 2.36, "Sr–Cl": 2.81, "Tl–Cl": 3.0}, "neighbours": {"Tl": "7 Cl at 3.00 to 3.47 Å", "Sr": "6 Cl (2 at 2.81, 2 at 2.90 and 2 at 2.95 Å) [SrCl₆ octahedron, angles 75 to 105°]", "Ge": "4 Cl (2 at 2.36 and 2 at 2.68 Å, the nearest two 92° apart) [GeCl₄, with angles of 91, 92, 95 and 171°]", "Cl1": "2 Sr at 2.81 Å and 1 Tl at 3.00 Å", "Cl2": "1 Ge at 2.36 Å, 1 Sr at 2.95 Å and 1 Tl at 3.47 Å", "Cl3": "1 Ge at 2.68 Å, 1 Sr at 2.90 Å and 2 Tl at 3.19 and 3.31 Å"}, "shortest_distances_of_other_pairs_Å": {"Sr–Ge": 3.99}, "lowest_mixture_of_other_formulas": [{"formula": "TlGeCl3", "space_group": "P2_1/m", "share_of_atoms": 0.625, "formation_energy_eV_per_atom": -1.101, "structure_is_from": "Alexandria"}, {"formula": "SrCl2", "space_group": "Pnma", "share_of_atoms": 0.375, "formation_energy_eV_per_atom": -2.932, "structure_is_by_analogy": true}], "energy_above_that_mixture_meV_per_atom": 103}, "notes_on_the_results": {"notes": ["Through its 7 Cl, Tl shares edges with 2 Tl, 4 Sr and 1 Ge, and corners with 4 Ge. Through its 6 Cl, Sr shares edges with 4 Tl, and corners with 2 Sr (Sr–Cl–Sr 152°) and 4 Ge. Through its 4 Cl, Ge shares an edge with 1 Tl, and corners with 4 Tl and 4 Sr.", "The formation energy is relative to hcp Tl, fcc Sr (ferromagnetic in r²SCAN+rVV10, unlike the real metal; the moments lower that metal by about 8 meV per Sr atom), diamond Ge and Cl₂ molecules.", "The SrCl₂ in the mixture lies 9 meV per atom below a measured form, which is in space group Fm-3m (COD 1541509).", "No moments survive from a start with parallel spins.", "The band gap is indirect, from a point near k = (0.37, 0, −0.41) to Γ. The least direct gap lies at Γ. Here k is in the reciprocal axes of the conventional cell."], "on_the_method": {"known_error": "On compounds with a large volume per atom in our tests, it missed measured formation enthalpies by 0.06 eV per atom and volumes by 1.7% on average. Its competing phases and elements may have used any of our builds. Put on one zero, their energies agreed within 0.13 meV per atom in nine of ten, but about one magnetic run in fifty ended in another state."}}, "run_times": {"relaxation_and_ground_state": ["The learned potential PET-MAD, first guess at the structure, which DFT may not use (16 atoms): 17 s on 4 vCPUs (AMD EPYC).", "Our DFT code, r²SCAN+rVV10 single point, 2 runs (16 atoms): 23 s (18 k-points, spin-polarised) and 23 s (16 k-points) on 4 vCPUs (Intel Xeon).", "Our DFT code, r²SCAN+rVV10 relaxation, 2 runs (16 atoms): 15 s (96 k-points, 2 steps) and 18 s (18 k-points, 8 steps) on 16 vCPUs (Intel Xeon).", "Our DFT code, r²SCAN+rVV10 single point with band energies, 2 runs (16 atoms, 3×3×3 k-mesh): 11 s (bands at 15 k-points) and 17 s (bands at 56 k-points) on 16 vCPUs (Intel Xeon).", "Our DFT code, r²SCAN+rVV10+SOC single point with band energies, 2 runs (16 atoms, 16 k-points): 16 s (bands at 11 k-points) and 30 s (with a search for the band edges over many further k-points) on 16 vCPUs (Intel Xeon).", "Together these used 33 vCPU-minutes."]}}